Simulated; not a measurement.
{"formula": "Ac2O2(CN2)", "space_group": "P-3m1", "property": "spin–orbit splittings at the band edges", "method": {"name": "r²SCAN with spin–orbit coupling", "program": "dft", "known_error": "In our tests on 11 semiconductors with no atom heavier than tellurium, r²SCAN's split-off energies were typically 5% under the measured ones (in Carrier and Wei, arXiv:cond-mat/0403409), while its gaps are usually too narrow, and its spin splittings have had only one test against measurement (Sakano et al., arXiv:1205.3005)."}, "notes": ["The bands, and so the gap, were made self-consistent with spin–orbit coupling, with no atom moved.", "The crystal has an inversion, which with time reversal keeps every level twofold, so no band's spins are split.", "The remaining notes are on the crystal's structure and ground state.", "The gap in r²SCAN is typically 20 to 30% too narrow, by our tests."], "values": {"r²SCAN_gap_without_the_coupling_eV": 3.72, "r²SCAN_gap_with_the_coupling_eV": 3.64, "valence_top_at": "M", "conduction_bottom_at": "Γ", "valence_spin_splitting_meV": 0, "valence_spin_splitting_coefficient_α_eV_Å": 0, "conduction_spin_splitting_meV": 0, "conduction_spin_splitting_coefficient_α_eV_Å": 0}, "structure": {"cell": {"a": 4.161, "c": 8.562}, "sites": [["Ac", "2d", "1/3", "2/3", 0.3141], ["C", "1a", 0, 0, 0], ["O", "2d", "1/3", "2/3", 0.6039], ["N", "2c", 0, 0, 0.1437]], "relaxed_in": "r²SCAN", "starting_structure": "a calculated one, made by putting other elements into a structure from the Materials Project or the Crystallography Open Database and relaxing it with the learned potential PET-OMat"}, "ground_state": {"method": "r²SCAN", "program": "dft", "energy_above_hull_meV_per_atom": 0, "magnetic_order": "none"}, "notes_on_the_results": {"notes": ["Without the coupling, neither edge is a threefold level that lies clear of the other bands, so no split-off energy is given."]}, "run_times": {"this_property": ["r²SCAN+SOC single point with band energies (7 atoms, 72 k-points, with a search for the band edges over many further k-points): 28 s on 16 vCPUs (AMD EPYC)."]}}